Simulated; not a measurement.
{"formula": "Na2LaPuSe4", "space_group": "P2/m", "property": "electric field gradients and quadrupole couplings", "method": {"name": "r²SCAN+rVV10", "program": "dft", "known_error": "In our tests on 74 crystals, none a known magnet or with a U, 83 quadrupole couplings lay typically 10% from the measured ones, but small ones can be far off, and in four salts with nearly degenerate d orbitals Fe's Mössbauer splittings were mostly 1.6 to 3 times too large."}, "notes": ["The gradients are for atoms at rest. Vzz is the tensor's principal value of largest size. A coupling is the size of eQVzz/h, for the isotope's tabulated quadrupole moment Q (Stone, IAEA, INDC(NDS)-0833, 2021). A site's number counts its element's sites in the structure's order.", "Spin–orbit coupling is left out, which can move the gradients at and beside Pu. In our tests it moved some heavy elements' by next to nothing, and Bi's in Bi₂Se₃ by over half.", "The gradients are those of the magnetic state, whose order, uneven filling of the orbitals or slight distortion can give a site a gradient or an asymmetry that the structure's symmetry forbids. Where it makes a site's atoms differ, the largest is given. An NQR line leaves out the hyperfine field of that order, which would split it.", "The remaining notes are on the crystal's structure and ground state.", "A partly filled 5f shell has several states in r²SCAN, and a calculation can end in one that is up to 0.1 eV per atom above the lowest, with another gap and another ranking of the magnetic orders.", "r²SCAN puts the filled 5f levels of plutonium too high and the empty ones too low, so the real gap may be much wider than r²SCAN's.", "With spin–orbit coupling a gap in r²SCAN+rVV10 is usually too narrow, so it needn't be nearer the real one than the gap without.", "r²SCAN+rVV10 can choose the wrong magnetic order, or give one to a crystal that really has none."], "caution": "Some of these results are doubtful; see the notes after them.", "structure": {"cell": {"a": 7.265, "b": 4.306, "c": 7.41, "beta": 110.04}, "sites": [["Na", "1a", 0, 0, 0], ["Na", "1f", 0, 0.5, 0.5], ["La", "1e", 0.5, 0.5, 0], ["Pu", "1g", 0.5, 0, 0.5], ["Se", "2m", 0.2587, 0, 0.7468], ["Se", "2n", 0.2624, 0.5, 0.2605]], "relaxed_in": "r²SCAN+rVV10", "starting_structure": "a calculated one from the Alexandria database"}, "values": {"sites": {"Na1": {"Vzz_1e21_V_per_m2": -0.036, "asymmetry": 0.3, "Vzz_axis": "at 49° to its shortest bond (to Se)", "isotope": "23Na", "quadrupole_coupling_size_MHz": 0.091, "highest_NQR_line_MHz": 0.046}, "Na2": {"Vzz_1e21_V_per_m2": 0.049, "asymmetry": 0.19, "Vzz_axis": "at 65° to its shortest bond (to Se)", "isotope": "23Na", "quadrupole_coupling_size_MHz": 0.123, "highest_NQR_line_MHz": 0.062}, "La": {"Vzz_1e21_V_per_m2": 3.67, "asymmetry": 0.17, "isotope": "139La", "quadrupole_coupling_size_MHz": 18.3, "highest_NQR_line_MHz": 3.91}, "Pu": {"Vzz_1e21_V_per_m2": null}, "Se1": {"Vzz_1e21_V_per_m2": 2.57, "asymmetry": 0.21}, "Se2": {"Vzz_1e21_V_per_m2": -1.77, "asymmetry": 0.99}}}, "ground_state": {"method": "r²SCAN+rVV10", "program": "dft", "energy_above_hull_meV_per_atom": 2, "magnetic_order": "antiferromagnetic", "kind_of_order_is_decided_in_this_method": false}, "notes_on_the_results": {"notes": ["In 10²¹ V/m², Vzz comes out as +12.5 (asymmetry 0.09) at Pu. That isn't given as a value, since the f shell may be partly filled, and this calculation can't be relied on for which of its orbitals are filled.", "Where the asymmetry is near 1, Vzz's sign and axis say little.", "The remaining notes are on the crystal's structure and ground state.", "The ground state's moments on plutonium are the spins alone, without the orbital moments that spin–orbit coupling brings. The real moments on plutonium, and their order, may be quite different, or they may vanish.", "The magnetic order is undecided, since the lowest states are too close to rank with confidence.", "The gap depends on the order: in r²SCAN+rVV10 and on the same k-points, another state, with a net moment of 5.0 μB per formula unit, has a gap that is 0.30 eV narrower."]}, "run_times": {"this_property": ["r²SCAN+rVV10 single point with electric field gradients (16 atoms, 105 k-points, spin-polarised): 1.7 min on 16 vCPUs (Intel Xeon)."]}}